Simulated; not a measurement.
{"formula": "CdZn4Se5", "space_group": "P3m1", "property": "Bader charges", "method": {"name": "r²SCAN, with Bader's analysis of the density", "program": "our DFT code", "known_error": "In our tests on over 100 crystals, our DFT code's and VASP's mean charges of an element differed by 0.01 e in the median, and by about 0.3 e at most, in perchlorates, where our DFT code's match a calculation with all the electrons."}, "notes": ["A Bader charge is not an oxidation state: in a salt it's usually smaller, and in an alloy it also counts how the atoms share the space.", "Our own script averages the atoms' charges, and gives any maximum of the density on a bond between two like atoms of a non-metal or metalloid to those atoms.", "The remaining notes are on the crystal's structure and ground state.", "The gap in r²SCAN is typically 20 to 30% too narrow, by our tests."], "caution": "The crystal's structure or ground state is in some doubt; see the notes after the results.", "structure": {"cell": {"a": 4.056, "c": 33.552}, "sites": [["Cd", "1a", 0, 0, 0], ["Cd", "1a", 0, 0, 0.2086], ["Zn", "1a", 0, 0, 0.4083], ["Zn", "1a", 0, 0, 0.6026], ["Zn", "1a", 0, 0, 0.7969], ["Zn", "1b", "1/3", "2/3", 0.1024], ["Zn", "1b", "1/3", "2/3", 0.3112], ["Zn", "1b", "1/3", "2/3", 0.5055], ["Zn", "1b", "1/3", "2/3", 0.6997], ["Zn", "1b", "1/3", "2/3", 0.8938], ["Se", "1a", 0, 0, 0.0787], ["Se", "1a", 0, 0, 0.2872], ["Se", "1a", 0, 0, 0.4816], ["Se", "1a", 0, 0, 0.6758], ["Se", "1a", 0, 0, 0.8701], ["Se", "1b", "1/3", "2/3", 0.1753], ["Se", "1b", "1/3", "2/3", 0.3844], ["Se", "1b", "1/3", "2/3", 0.5787], ["Se", "1b", "1/3", "2/3", 0.773], ["Se", "1b", "1/3", "2/3", 0.9667]], "relaxed_in": "r²SCAN", "starting_structure": "a calculated one from the Alexandria database"}, "values": {"mean_charges_e": {"Cd": 0.8, "Zn": 0.84, "Se": -0.83}, "mean_basin_volumes_Å3": {"Cd": 21.1, "Zn": 14.9, "Se": 31.7}}, "ground_state": {"method": "r²SCAN", "program": "our DFT code", "energy_above_hull_meV_per_atom": 20, "magnetic_order": "none"}, "notes_on_the_results": {"notes": ["The remaining notes are on the crystal's structure and ground state.", "Another structure of this formula, one from the Materials Project in space group I-4m2, lies 11 meV per atom below the crystal."]}, "run_times": {"this_property": ["Our DFT code, r²SCAN single point with Bader charges (20 atoms, 144 k-points): 25 s on 16 vCPUs (AMD EPYC)."]}}